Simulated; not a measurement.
{"formula": "CuMg30MnO32", "space_group": "P4/mmm", "property": "refractive index and optical absorption", "method": {"name": "r²SCAN+U by independent particles, moved to HSE06's gap, without excitons, local fields, phonons or spin–orbit coupling", "program": "dft", "known_error": "We have no test on magnets, and in our tests on 54 other crystals with direct gaps over 1.2 eV, it missed the refractive index measured below the gap by 3% on average."}, "notes": ["HSE06 can hold up moments and open a false gap in a compound that is really a metal, as many with one d electron or a mixed valence are.", "The onsets share the error of HSE06's gap. In our tests on 44 magnetic insulators of 3d metals, HSE06 missed the measured gap, mostly an edge of absorption, by 0.7 eV on average, and was usually too wide.", "The remaining notes are on the crystal's structure and ground state.", "r²SCAN binds monovalent Cu in oxides too weakly against divalent Cu and the metal, by about 0.1 eV for each Cu atom in our test against measurement. So it makes Cu₂O unstable against CuO and Cu, though the real one is stable.", "r²SCAN+U can choose the wrong magnetic order, or give one to a crystal that really has none."], "caution": "Some of these results are doubtful; see the notes after them.", "structure": {"cell": {"a": 8.406, "c": 8.476}, "sites": [["Cu", "1a", 0, 0, 0], ["Mg", "1b", 0, 0, 0.5], ["Mg", "1d", 0.5, 0.5, 0.5], ["Mg", "2e", 0, 0.5, 0.5], ["Mg", "2f", 0, 0.5, 0], ["Mg", "4j", 0.2483, 0.2483, 0], ["Mg", "4k", 0.2499, 0.2499, 0.5], ["Mg", "8s", 0.2478, 0, 0.2511], ["Mg", "8t", 0.2487, 0.5, 0.2512], ["Mn", "1c", 0.5, 0.5, 0], ["O", "2g", 0, 0, 0.2628], ["O", "2h", 0.5, 0.5, 0.2563], ["O", "4i", 0, 0.5, 0.2493], ["O", "4l", 0.2468, 0, 0], ["O", "4m", 0.2521, 0, 0.5], ["O", "4n", 0.2434, 0.5, 0], ["O", "4o", 0.2494, 0.5, 0.5], ["O", "8r", 0.2501, 0.2501, 0.2492]], "relaxed_in": "r²SCAN+U (U = 1.7 eV on Mn)", "starting_structure": "a calculated one from the Materials Project"}, "values": {"refractive_index_at_long_wavelengths": 1.73, "electronic_permittivity": 2.98, "refractive_index_at_589_nm": 1.96, "refractive_index_at_589_nm_by_polarisation": {"across c": 2.08, "along c": 1.7}, "birefringence_at_long_wavelengths": 0.069, "birefringence_at_589_nm": 0.382, "abbe_number": null, "onset_of_direct_absorption_at_1_per_μm_eV": 2.23, "onset_above_band_gap_eV": 0.03, "onset_of_direct_absorption_at_10_per_μm_eV": 2.23, "direct_absorption_at_589_nm_per_μm": 0, "efficiency_of_an_ideal_solar_cell_0.5_μm_thick_by_direct_absorption_percent": 5.8}, "ground_state": {"method": "r²SCAN+U", "program": "dft", "energy_above_hull_meV_per_atom": 21, "magnetic_order": "ferrimagnetic", "kind_of_order_is_decided_in_this_method": false}, "notes_on_the_results": {"notes": ["Every transition is moved up by 1.61 eV, which makes the least direct gap 2.23 eV, as in HSE06. The band gap in HSE06 is 2.20 eV, and without phonons nothing is absorbed between the two. The calculated cell is nearly 32 copies of a smaller one, whose bands it folds together, so the least direct gap here may be an indirect gap of that smaller cell.", "The transition across r²SCAN+U's least direct gap, at R in this cell's folded zone, is weak: its Kane energy 2|p|²/m is 0.08 eV, as a mean over polarisations (0.13 across c and 0.00 along c). No transition at that point up to 3.0 eV higher has a mean Kane energy of 1 eV. But absorption is strong just above that gap, so the transition across the least direct gap doesn't describe the edge.", "Some polarisation reaches 1 per μm at 2.23 eV, but from 2.46 to 3.91 eV none does, and only at 7.06 eV do they all. By axis, it is first reached at 2.23 eV across c and 7.06 eV along c. In between, the strongest absorption falls back to 0.00 per μm, at 2.70 eV.", "Up to 9 eV, the mean ε₂, smoothed by 0.1 eV, has a peak of 0.27 at 5.4 eV.", "The mean index doesn't rise from 656 nm to 486, where it is 1.82 and 1.56, so it has no Abbe number.", "Sunlight (AM1.5G) offers 10.6 mA/cm² above the band gap of 2.20 eV, of which a film 500 nm thick on a mirror, with no reflection at its front, absorbs 3.4. With only the radiative loss of a perfect absorber with that gap, a film's efficiency would be 5.8%. That is as uncertain as the absorption near the edge.", "The shift exceeds the gap that it corrects, so the strength of the absorption near the edge is uncertain. Where that absorption is strong, the index is uncertain too, even at long wavelengths. In a magnet one shift for all transitions is crude, and those within an ion's own shell, which colour many such crystals, are missing.", "A weaker band lies below the main absorption, and the onset at 1 per μm may be either's.", "The remaining notes are on the crystal's structure and ground state.", "The magnetic order is undecided, since the lowest states are too close to rank with confidence.", "The crystal has moments on Cu, which has no U, and in our tests on such compounds the gap in r²SCAN+U was typically a third of HSE06's."]}, "run_times": {"this_property": ["HSE06 single point with band energies (64 atoms, 8 k-points, bands at 4 k-points, spin-polarised): 63 s on 32 vCPUs (Intel Xeon).", "r²SCAN+U single point with independent-particle optics (64 atoms, 150 k-points, 419 bands, k·p interpolation between the k-points, spin-polarised): 5.2 min on 16 vCPUs (Intel Xeon).", "r²SCAN+U single point with independent-particle optics (64 atoms, 150 k-points, 1 k-point for the optics, 81 empty bands, spin-polarised): 2.7 min on 16 vCPUs (Intel Xeon).", "Together these used 2.7 vCPU-hours."]}}